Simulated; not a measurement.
{"material": "amorphous SiO₂/largely crystalline HfO₂ with an oxide layer of P", "family": "dipole layers between amorphous silica and largely crystalline hafnia", "design": {"dopant": "P", "codopant": null, "share": 50}, "added_cations_1e14_per_cm2": {"P": 7.26}, "method": "Learned potentials made this structure. NEP89 quenched the two films, and PET-MAD relaxed them, and then, with every mass set to 25 u, melted the middle of the stack at 5000 K, held it at 3200 K for 4.5 ps, cooled it to 1400 K in 9 ps and then to 100 K, and relaxed it. r²SCAN at 500 eV (PAW, Γ point, dipole correction) then relaxed it for up to 12 steps, towards 0.12 eV/Å. Atoms tagged 0 stayed where the potentials put them, and those tagged 2 moved as one body. The undoped stacks' and crystalline oxides' values were calculated beforehand in the DFT code, with the same PAW files. A threshold shift is the vacuum step of a blank, which is the same stack with a layer of HfO₂, less this stack's. In trials with P alone, no chain of bonds joined the silica to the hafnia in 3 of 16 cells. The shift of such a cell is that of two separate faces with the oxide between them, and not of a bonded gate stack.", "check_against_measurements": "This method missed its check: for six elements, differences between mean shifts were 0.32 V off, where 0.25 was allowed and predicting no change gives 0.44. That supports a large change's direction, and not its size. The other quantities are unchecked. No measured shift was compared for P.", "limits": "There is no silicon channel, gate metal or fixed charge, and the layer was put at the interface by hand. The potentials have no explicit long-range electrostatics. PET-MAD's energies favour large dipoles more than r²SCAN's do, so it probably exaggerates differences between layers. The slab's free faces can set its gap. The melt's height is fixed by an assumed volume for each oxide, which the added thickness mostly repeats.", "note": "This is one small glass. Its step scatters from glass to glass by 0.6 to 1.2 V, depending on the layer, so only the mean of many is a prediction. A state's shares are as the DFT code divides it among the atoms, and another division would give other shares.", "zero_of_the_shifts": "The blank only adds HfO₂ to HfO₂, which should shift nothing, yet its vacuum step lies 0.26 ± 0.05 V from that of the stack with no layer, for an unknown cause. So the zero of these shifts is unsure by about that much, and those from the blank were mostly more negative than the measured ones.", "threshold_shift_of_all_cells_V": {"mean": -0.386, "standard_error": 0.126, "cells": 123, "mean_from_the_stack_with_no_layer": -0.117}, "r2SCAN": {"vacuum_step_hafnia_less_silica_eV": -1.958, "slab_gap_eV": 4.227, "highest_filled_state_shares": {"Si": 0.0, "O": 0.94, "Hf": 0.05, "P": 0.0}, "lowest_empty_state_shares": {"Si": 0.0, "O": 0.42, "Hf": 0.58, "P": 0.01}, "threshold_shift_V": 0.041, "largest_force_left_eV_per_angstrom": 0.119, "dopants": {"P": {"effective_coordination_number": 3.86, "oxygen_bond_angstrom": 1.531, "share_of_its_oxygens_on_Si": 0.07, "share_of_its_oxygens_on_Hf": 0.63}}, "Si_O_Si_bridges": 47, "oxygens_on_one_Si": 2, "O_O_bonds": 0}, "structure_from_the_learned_potentials": {"cell_angstrom": [10.5, 10.5, 30.0], "elements": "Si Si O O Si O Si O O O O O Si O O O Si O O O O Si O O Si O O O O O Si O O O O O O Si O O Si O O O Si O O O O O O Si O Si O O O Si O Si Si O Si Si Si Si Si O Si O Si O O O O Hf O Hf O O Hf O O Hf Hf Hf O Hf Hf O Hf O O O O O O O O Hf Hf O O O Hf Hf O Hf O O O O O Hf O O Hf Hf O O O Hf O O O O O Hf O O O Hf Hf O O O O Hf Hf Hf O O O O P O P O P O O O O O O O O P P O O O O O P O O O O P O P", "tags": "1110110010101001010011110011100110001110111001110010000001111010000001102221222211111211211112222121222122122211211222111121112111222122112121211111111111111111111111111111", "positions_angstrom": [[9.728, 7.47, 11.47], [9.889, 4.631, 11.12], [9.501, 7.608, 9.856], [8.092, 8.083, 7.57], [0.203, 2.856, 8.893], [8.311, 7.702, 12.235], [3.524, 4.917, 7.595], [3.116, 3.634, 6.651], [1.881, 9.423, 10.253], [4.098, 6.416, 5.104], [4.12, 3.219, 11.161], [0.769, 2.7, 5.674], [1.767, 8.956, 11.816], [2.774, 8.664, 6.074], [2.64, 6.227, 7.236], [7.64, 1.411, 9.511], [5.498, 5.743, 5.736], [0.183, 4.269, 9.727], [1.29, 6.825, 5.148], [4.812, 10.078, 5.668], [4.273, 8.48, 10.087], [4.434, 4.592, 10.367], [10.413, 6.021, 11.742], [3.662, 0.599, 10.563], [6.309, 0.128, 5.862], [5.06, 5.32, 7.242], [5.559, 8.022, 12.284], [4.272, 5.952, 11.165], [3.38, 4.597, 9.143], [6.863, 2.955, 7.305], [2.055, 2.389, 6.631], [5.169, 2.016, 9.06], [2.804, 7.777, 12.116], [10.346, 6.828, 7.489], [1.585, 2.335, 8.189], [8.13, 5.674, 8.583], [2.269, 10.012, 12.982], [7.319, 0.717, 10.956], [5.954, 1.351, 11.521], [6.619, 6.899, 5.68], [9.934, 1.843, 11.573], [10.295, 1.747, 9.998], [6.78, 6.995, 10.292], [3.594, 10.123, 8.103], [2.75, 7.057, 5.843], [8.281, 4.801, 10.961], [5.972, 4.534, 9.832], [7.18, 9.61, 10.845], [6.418, 1.572, 5.103], [9.166, 7.465, 5.248], [8.534, 1.144, 11.911], [3.431, 10.082, 6.496], [10.021, 4.987, 5.737], [7.791, 7.989, 5.962], [2.642, 0.963, 6.133], [6.151, 4.342, 5.128], [6.517, 0.387, 7.447], [4.242, 7.524, 11.444], [0.234, 8.57, 12.062], [3.372, 9.776, 9.671], [4.702, 1.817, 10.615], [9.66, 3.036, 7.658], [7.25, 5.486, 9.925], [9.029, 7.041, 8.409], [10.364, 6.546, 5.878], [6.956, 3.012, 5.672], [6.589, 1.735, 8.332], [8.534, 3.008, 5.276], [9.867, 3.431, 6.083], [10.079, 3.359, 12.098], [6.949, 8.125, 11.451], [7.341, 9.453, 5.409], [6.021, 7.392, 24.891], [8.413, 9.141, 22.884], [3.213, 0.392, 24.839], [6.059, 1.121, 18.635], [5.692, 2.142, 23.08], [9.83, 0.388, 23.369], [6.02, 0.392, 24.892], [3.164, 9.143, 22.882], [0.424, 7.415, 19.559], [9.894, 5.691, 19.715], [4.404, 3.906, 21.318], [3.25, 2.291, 20.793], [0.245, 3.89, 19.491], [7.165, 9.141, 24.469], [7.332, 2.726, 18.664], [8.22, 2.281, 20.829], [4.579, 7.392, 23.365], [6.061, 3.501, 14.335], [3.158, 8.931, 20.696], [8.932, 9.956, 18.845], [6.969, 0.552, 20.35], [5.692, 5.641, 23.079], [3.163, 2.143, 22.882], [0.771, 0.389, 24.895], [3.163, 5.645, 22.882], [3.913, 0.34, 21.134], [8.461, 3.893, 24.843], [8.001, 5.716, 20.711], [1.916, 5.639, 24.47], [6.02, 3.893, 24.893], [0.441, 9.14, 23.082], [6.156, 9.525, 17.986], [7.166, 5.641, 24.47], [1.916, 2.14, 24.469], [1.848, 4.01, 17.887], [7.165, 2.141, 24.47], [0.771, 3.89, 24.897], [3.212, 3.892, 24.838], [7.045, 7.409, 21.122], [4.369, 7.366, 21.256], [8.413, 2.143, 22.885], [4.116, 9.209, 17.018], [9.646, 7.778, 21.134], [3.213, 7.392, 24.841], [9.829, 7.39, 23.37], [4.58, 3.893, 23.365], [4.567, 2.377, 19.261], [9.739, 3.734, 21.276], [4.337, 0.701, 17.431], [3.431, 5.602, 20.781], [0.441, 5.64, 23.083], [1.984, 4.035, 20.567], [5.838, 9.481, 15.564], [1.247, 9.358, 19.982], [0.44, 2.14, 23.084], [3.35, 2.425, 17.589], [1.97, 7.017, 20.672], [1.941, 1.675, 19.269], [0.773, 7.39, 24.894], [1.918, 9.138, 24.468], [9.829, 3.889, 23.37], [7.304, 5.212, 18.744], [8.462, 7.392, 24.844], [8.462, 0.39, 24.842], [3.709, 8.732, 18.832], [8.056, 9.062, 20.793], [4.58, 0.393, 23.366], [0.242, 0.471, 19.348], [5.691, 9.143, 23.079], [9.577, 0.341, 21.197], [8.413, 5.644, 22.884], [7.192, 3.937, 21.068], [2.522, 5.405, 17.724], [4.058, 7.492, 16.014], [1.331, 0.404, 16.18], [2.479, 1.979, 13.625], [1.604, 0.844, 13.424], [2.982, 5.319, 16.23], [0.714, 0.4, 14.731], [2.042, 1.741, 16.287], [1.513, 6.475, 17.974], [0.262, 0.334, 17.246], [9.339, 4.034, 17.787], [5.465, 5.517, 15.86], [10.256, 8.177, 17.662], [8.872, 8.68, 17.94], [6.82, 9.903, 16.604], [3.71, 5.469, 18.686], [0.483, 0.932, 12.372], [4.873, 3.256, 16.615], [7.149, 0.87, 16.79], [8.164, 9.028, 16.566], [4.087, 6.138, 15.342], [3.83, 5.954, 13.933], [7.263, 4.005, 16.494], [9.726, 2.167, 19.402], [8.098, 7.777, 18.872], [5.886, 3.974, 15.689], [2.305, 9.738, 16.261], [7.844, 4.043, 17.952]]}, "structure_after_r2SCAN": {"cell_angstrom": [10.5, 10.5, 30.0], "elements": "Si Si O O Si O Si O O O O O Si O O O Si O O O O Si O O Si O O O O O Si O O O O O O Si O O Si O O O Si O O O O O O Si O Si O O O Si O Si Si O Si Si Si Si Si O Si O Si O O O O Hf O Hf O O Hf O O Hf Hf Hf O Hf Hf O Hf O O O O O O O O Hf Hf O O O Hf Hf O Hf O O O O O Hf O O Hf Hf O O O Hf O O O O O Hf O O O Hf Hf O O O O Hf Hf Hf O O O O P O P O P O O O O O O O O P P O O O O O P O O O O P O P", "tags": "1110110010101001010011110011100110001110111001110010000001111010000001102221222211111211211112222121222122122211211222111121112111222122112121211111111111111111111111111111", "positions_angstrom": [[9.726, 7.474, 11.464], [9.855, 4.618, 11.13], [9.507, 7.614, 9.851], [8.092, 8.083, 7.57], [0.204, 2.837, 8.907], [8.306, 7.739, 12.21], [3.524, 4.917, 7.595], [3.116, 3.634, 6.651], [1.908, 9.426, 10.259], [4.098, 6.416, 5.104], [4.148, 3.176, 11.153], [0.769, 2.7, 5.674], [1.788, 8.921, 11.803], [2.774, 8.664, 6.074], [2.64, 6.227, 7.236], [7.688, 1.44, 9.487], [5.498, 5.743, 5.736], [0.145, 4.254, 9.738], [1.29, 6.825, 5.148], [4.812, 10.078, 5.668], [4.241, 8.373, 10.015], [4.443, 4.558, 10.369], [10.378, 6.014, 11.748], [3.79, 0.495, 10.601], [6.309, 0.128, 5.862], [5.06, 5.32, 7.242], [5.56, 8.083, 12.209], [4.306, 5.895, 11.224], [3.384, 4.604, 9.15], [6.863, 2.955, 7.305], [2.055, 2.389, 6.631], [5.184, 1.988, 9.079], [2.818, 7.734, 12.107], [10.346, 6.828, 7.489], [1.585, 2.335, 8.189], [8.13, 5.674, 8.583], [2.292, 9.982, 12.958], [7.398, 0.715, 10.923], [6.056, 1.376, 11.526], [6.619, 6.899, 5.68], [10.024, 1.827, 11.651], [10.43, 1.73, 10.078], [6.778, 6.985, 10.275], [3.594, 10.123, 8.103], [2.75, 7.057, 5.843], [8.252, 4.787, 10.965], [5.965, 4.522, 9.8], [7.197, 9.618, 10.756], [6.418, 1.572, 5.103], [9.166, 7.465, 5.248], [8.644, 1.043, 11.885], [3.431, 10.082, 6.496], [10.021, 4.987, 5.737], [7.791, 7.989, 5.962], [2.642, 0.963, 6.133], [6.151, 4.342, 5.128], [6.517, 0.387, 7.447], [4.257, 7.484, 11.419], [0.25, 8.565, 12.052], [3.407, 9.729, 9.661], [4.76, 1.773, 10.643], [9.66, 3.036, 7.658], [7.24, 5.474, 9.911], [9.029, 7.041, 8.409], [10.364, 6.546, 5.878], [6.956, 3.012, 5.672], [6.589, 1.735, 8.332], [8.534, 3.008, 5.276], [9.867, 3.431, 6.083], [10.054, 3.364, 12.127], [6.958, 8.148, 11.394], [7.341, 9.453, 5.409], [6.942, 7.775, 25.028], [9.335, 9.524, 23.021], [4.135, 0.774, 24.976], [6.876, 1.509, 18.806], [6.614, 2.525, 23.217], [10.752, 0.771, 23.506], [6.942, 0.775, 25.028], [4.085, 9.526, 23.019], [1.341, 7.785, 19.701], [10.822, 6.056, 19.837], [5.308, 4.276, 21.447], [4.128, 2.693, 20.916], [1.123, 4.236, 19.607], [8.086, 9.524, 24.606], [8.144, 3.121, 18.818], [9.095, 2.683, 20.976], [5.5, 7.775, 23.501], [6.96, 3.709, 14.496], [4.051, 9.305, 20.82], [9.816, 10.289, 19.021], [7.84, 0.952, 20.5], [6.614, 6.024, 23.216], [4.085, 2.526, 23.019], [1.693, 0.771, 25.032], [4.085, 6.028, 23.019], [4.806, 0.723, 21.233], [9.383, 4.276, 24.98], [8.931, 6.147, 20.844], [2.838, 6.022, 24.606], [6.942, 4.276, 25.03], [1.363, 9.523, 23.218], [6.984, 9.902, 18.18], [8.087, 6.024, 24.606], [2.838, 2.522, 24.606], [2.708, 4.382, 18.034], [8.087, 2.524, 24.607], [1.692, 4.273, 25.034], [4.133, 4.274, 24.974], [7.93, 7.8, 21.318], [5.271, 7.753, 21.384], [9.334, 2.526, 23.022], [4.948, 9.548, 17.118], [10.517, 8.111, 21.264], [4.134, 7.775, 24.977], [10.75, 7.772, 23.506], [5.501, 4.276, 23.502], [5.376, 2.782, 19.346], [10.66, 4.099, 21.413], [5.137, 1.035, 17.583], [4.343, 5.98, 20.915], [1.362, 6.023, 23.22], [2.881, 4.43, 20.701], [6.686, 9.844, 15.753], [2.126, 9.731, 20.136], [1.362, 2.523, 23.221], [4.142, 2.74, 17.664], [2.876, 7.386, 20.817], [2.77, 2.08, 19.405], [1.694, 7.772, 25.031], [2.839, 9.521, 24.605], [10.75, 4.272, 23.507], [8.193, 5.61, 18.9], [9.384, 7.775, 24.981], [9.384, 0.773, 24.979], [4.542, 9.088, 18.939], [8.926, 9.442, 20.956], [5.502, 0.776, 23.503], [1.102, 0.84, 19.512], [6.613, 9.525, 23.216], [10.476, 0.721, 21.349], [9.334, 6.027, 23.021], [8.128, 4.362, 21.222], [3.406, 5.766, 17.866], [4.925, 7.801, 16.144], [2.14, 0.696, 16.267], [2.859, 1.93, 13.396], [1.855, 0.888, 13.426], [3.835, 5.635, 16.371], [1.306, 0.597, 14.939], [2.864, 2.042, 16.296], [2.423, 6.862, 18.11], [1.176, 0.64, 17.433], [10.174, 4.391, 17.932], [6.275, 5.812, 15.841], [11.07, 8.481, 17.811], [9.709, 9.016, 18.117], [7.655, 10.269, 16.806], [4.598, 5.837, 18.816], [0.53, 1.061, 12.661], [5.698, 3.59, 16.739], [7.984, 1.237, 16.98], [8.997, 9.397, 16.753], [4.878, 6.463, 15.434], [4.494, 6.315, 14.051], [8.072, 4.405, 16.654], [10.569, 2.53, 19.532], [8.897, 8.142, 19.042], [6.726, 4.274, 15.804], [3.149, 10.052, 16.303], [8.68, 4.423, 18.1]]}, "run_times": ["melt and quench of 2 cells with the learned potential PET-MAD, 64 runs (172 atoms): 2,562 to 6,478 s each on 4 vCPUs (AMD EPYC, Intel Xeon).", "r²SCAN relaxation, 127 runs (172 atoms): 106 to 929 s each on 16 vCPUs (AMD EPYC, Intel Xeon).", "HSE06 single point, 4 runs (172 atoms): 365 to 768 s each on 16 vCPUs (AMD EPYC, Intel Xeon)."]}